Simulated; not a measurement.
{"series": "Loss of a proton from Ba(II) with 1 × malonate, at a net charge of q", "what_changes": "the net charge q, by protons", "about": "These values are gathered from the members' own records, and the series may have further members that aren't given here. A pair of members is compared in the methods that have both. The methods disagree on it if two put it in opposite orders, each by more than any stated margin, and it's otherwise too close to tell if one is within that margin. Signs are counted likewise. A percentage is null where the mean size is within the margin. Agreement between methods doesn't show that they're right.", "quantities": [{"quantity": "pKa, with 12 outer waters", "methods_and_checks": ["Single points in def2-TZVPD and SMD water, with any CCSD(T) in a local approximation (DLPNO) and near its basis limit, on B3LYP-D4's structures and vibrations of the lowest forms that a learned potential proposed, at 25 °C. Any CCSD(T) has ωB97M-V's outer waters. All methods share their arrangements, which scatter by about 6 kJ/mol a solute, so small differences between members may be chance. Against 183 pKa values of complexes and oxoacids that were measured, or follow from measured constants, ωB97M-V's values with 12 outer waters were 1.6 powers of ten off on average (26% of their mean size), with a mean error of −0.3. The other methods' average misses were: PBE0-D3(BJ) 2.2, r²SCAN-D4 2.6, CCSD(T) 2.1 (on 81). Between like-charged cases that differ only in the ion or the ligand, the 1548 changes were off by 55% of their measured mean size, and 90% of the 1221 of a power of ten or more had the right sign. Within one oxidation state, the 563 changes were off by 80% of their measured mean size, and 85% of the 362 of a power of ten or more had the right sign. The check of ωB97M-V, whose marks were 2 powers of ten, 50% and 85%, was missed. "], "members": [{"member": "q = +1", "note": "[Ba(C₃H₃O₄)(H₂O)₈]⁺ ⇌ [Ba(C₃H₂O₄)(H₂O)₆] + 2 H₂O + H⁺.", "ωB97M-V": 6.0, "PBE0-D3(BJ)": 4.6, "r²SCAN-D4": 4.8}, {"member": "q = 0", "note": "[Ba(C₃H₂O₄)(H₂O)₆] ⇌ [Ba(C₃H₂O₄)(OH)(H₂O)₅]⁻ + H⁺. Its record lists a doubt.", "ωB97M-V": 13.3, "PBE0-D3(BJ)": 11.0, "r²SCAN-D4": 10.0}], "agreement": {"margin": 0.5, "all methods": {"on_each_member's_sign": {"agree": 2, "disagree": 0}, "on_each_pair's_order": {"agree": 1, "disagree": 0}}, "PBE0-D3(BJ) against ωB97M-V": {"on_each_member's_sign": {"agree": 2, "disagree": 0}, "on_each_pair's_order": {"agree": 1, "disagree": 0}, "mean_difference": -1.85, "mean_absolute_difference_as_percent_of_the_mean_size": 19.2, "mean_absolute_difference_in_changes_between_members_as_percent_of_their_mean_size": 12.3}, "r²SCAN-D4 against ωB97M-V": {"on_each_member's_sign": {"agree": 2, "disagree": 0}, "on_each_pair's_order": {"agree": 1, "disagree": 0}, "mean_difference": -2.25, "mean_absolute_difference_as_percent_of_the_mean_size": 23.3, "mean_absolute_difference_in_changes_between_members_as_percent_of_their_mean_size": 28.8}}}, {"quantity": "pKa, with no outer waters", "methods_and_checks": ["Single points in def2-TZVPD and SMD water, with any CCSD(T) in a local approximation (DLPNO) and near its basis limit, on B3LYP-D4's structures and vibrations of the lowest forms that a learned potential proposed, at 25 °C. Each species' form was chosen by ωB97M-V, allowing for outer waters, and so needn't be its lowest without them, or in another method. Against 184 pKa values of complexes and oxoacids that were measured, or follow from measured constants, ωB97M-V's values with no outer waters were 3.7 powers of ten off on average (61% of their mean size), with a mean error of −1.6. The other methods' average misses were: PBE0-D3(BJ) 3.7, r²SCAN-D4 3.6, LC-ωPBE-D3(BJ) 3.8, CCSD(T) 4.3 (on 98). Between like-charged cases that differ only in the ion or the ligand, the 1583 changes were off by 91% of their measured mean size, and 87% of the 1256 of a power of ten or more had the right sign. Within one oxidation state, the 564 changes were off by 118% of their measured mean size, and 85% of the 363 of a power of ten or more had the right sign. The check of ωB97M-V, whose marks were 2 powers of ten, 50% and 85%, was missed. "], "members": [{"member": "q = +1", "note": "[Ba(C₃H₃O₄)(H₂O)₈]⁺ ⇌ [Ba(C₃H₂O₄)(H₂O)₈] + H⁺.", "ωB97M-V": 6.2, "PBE0-D3(BJ)": 9.3, "r²SCAN-D4": 8.0, "LC-ωPBE-D3(BJ)": 9.5}, {"member": "q = 0", "note": "[Ba(C₃H₂O₄)(H₂O)₈] ⇌ [Ba(C₃H₂O₄)(OH)(H₂O)₅]⁻ + 2 H₂O + H⁺. Its record lists a doubt.", "ωB97M-V": 15.5, "PBE0-D3(BJ)": 17.8, "r²SCAN-D4": 17.3, "LC-ωPBE-D3(BJ)": 17.7}], "agreement": {"margin": 0.5, "all methods": {"on_each_member's_sign": {"agree": 2, "disagree": 0}, "on_each_pair's_order": {"agree": 1, "disagree": 0}}, "PBE0-D3(BJ) against ωB97M-V": {"on_each_member's_sign": {"agree": 2, "disagree": 0}, "on_each_pair's_order": {"agree": 1, "disagree": 0}, "mean_difference": 2.7, "mean_absolute_difference_as_percent_of_the_mean_size": 24.9, "mean_absolute_difference_in_changes_between_members_as_percent_of_their_mean_size": 8.6}, "r²SCAN-D4 against ωB97M-V": {"on_each_member's_sign": {"agree": 2, "disagree": 0}, "on_each_pair's_order": {"agree": 1, "disagree": 0}, "mean_difference": 1.8, "mean_absolute_difference_as_percent_of_the_mean_size": 16.6, "mean_absolute_difference_in_changes_between_members_as_percent_of_their_mean_size": 0.0}, "LC-ωPBE-D3(BJ) against ωB97M-V": {"on_each_member's_sign": {"agree": 2, "disagree": 0}, "on_each_pair's_order": {"agree": 1, "disagree": 0}, "mean_difference": 2.75, "mean_absolute_difference_as_percent_of_the_mean_size": 25.3, "mean_absolute_difference_in_changes_between_members_as_percent_of_their_mean_size": 11.8}}}]}